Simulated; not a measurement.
{"material": "amorphous Ti₀.₉Zr₀.₁O₂ on monolayer MoS₂", "family": "amorphous insulators on monolayer channels", "design": {"channel": "MoS2", "host": "Ti", "guest": "Zr", "share": 0.1, "nitrogen": 0}, "what": "one periodic stack of amorphous Ti₀.₉Zr₀.₁O₂ and monolayer MoS₂, with two interfaces", "formula": "Mo12Ti34Zr4H8O80S24", "method": "A stack is periodic, with one perfect trigonal prismatic sheet of 12 formula units between the two faces of a film of the insulator. The film was melted and quenched alone by the learned potential PET-MAD, with every mass set to 25 u, and four hydrogens on each face, which extra anions balance (two H₂O in an oxide). Restraints kept it within 21 Å, the anions apart, and each hydrogen on an anion near its face. That potential, with D3's dispersion, laid the sheet on the film and set the stack's height. Then r²SCAN+rVV10 relaxed its atoms for up to about eight steps at Γ, and r²SCAN at one other k-point lined up the sheet and the film's middle by the potentials at their atoms. The insulator's edges are medians over 6 cells of the glass alone, which PET-MAD quenched and r²SCAN relaxed. They are from PBE0 with 1/ε∞ of exact exchange, in one snapshot of PET-MAD's zero-point and 300 K vibrations. The sheet is cut from the 2H crystal, as r²SCAN+rVV10 relaxes that. Its edges are the free sheet's in HSE06, each moved as spin–orbit coupling moves r²SCAN's. The code is our DFT code, but for the crystal, the spin–orbit shifts and the glass's ε∞, which are VASP's.", "check_against_measurements": {"summary": "This method failed its check, against 20 barriers for holes by photoemission on MoS₂ and WS₂ of one or more layers. A change of insulator was 1.31 eV off (root mean square), where 0.5 was allowed and predicting no change gives 1.28. The values were 1.0 eV off, and the worst, one each of TiO₂ and ZnO, 2.5 eV. Three changes of channel on silica were 0.95 eV off, against 0.57. Six conduction edges by internal photoemission were from 0.4 eV too low to 1.4 eV too high. These figures are from before hydrogen was tethered to the anions in the melt. The channel's gap, which the barrier for electrons subtracts, is unchecked, as are the density, the permittivity and the bonds.", "properties": {}}, "caveats": ["The barriers rest on the dipoles of the film's faces, which the potential and the assumed amount of hydrogen set, and the standard errors leave that out. The potential feels no long-range field, and nothing keeps a film unpolarised. So a stack's barriers are for the film's middle, between faces whose own can differ by 2 eV. An insulator that is grown on a sheet may meet it quite differently, and its screening of the sheet's gap isn't included.", "A stack has a gap if r²SCAN gives it over 0.3 eV at its one k-point. The others are averaged in, and the mean is unsound if they are the majority.", "By our own rule, a cell is partly crystallised if its cations' strongest Bragg peak is over half a perfect crystal's. Glassy ones have 0.15 to 0.4 of it, and some lie between.", "The hybrid's gaps of these glasses can miss those of real films by about 2 eV either way. Silica's is 9.9 eV against a measured 8.9 (Afanas'ev and Stesmans, 2000).", "The quick quench leaves defects in some films, such as molecules of water, or silicon with under four anions."], "against_photoemission": "This very pair wasn't compared. In the check's TiO₂ on monolayer MoS₂, the barrier for holes is within 0.1 eV of one group's measured value. In the check's TiO₂ on multilayer MoS₂, the barrier for holes is 2.49 eV above one group's measured value. Those two groups' measurements conflict by about 2.5 eV, once the calculated change with thickness is allowed for. This design may miss by another amount.", "this_stack": {"electron_barrier_ev": 0.627, "hole_barrier_ev": 2.12, "r2scan_gap_at_one_k_point_ev": 1.661}, "mean_of_all_stacks": {"electron_barrier_ev": 0.521, "hole_barrier_ev": 2.227, "percent_with_a_gap": 100.0}, "partly_crystallised": false, "strongest_bragg_peak_of_the_cations": 0.26, "closest_pair_across_without_hydrogen": {"atoms": "S–O", "angstrom": 2.92}, "hydrogens_on_no_anion": 0, "oxygens_with_two_or_more_hydrogens": 0, "quench_ps": 14.4, "structure_from_learned_potential": {"lattice_angstrom": [[11.0, 0.0, 0.0], [-5.5, 9.526, 0.0], [0.0, 0.0, 24.296]], "sites_fractional": [["Mo", 0.1804, 0.7027, 0.0671], ["S", 0.8464, 0.3672, 0.0022], ["S", 0.846, 0.3673, 0.1301], ["Mo", 0.3482, 0.035, 0.0658], ["S", 0.0138, 0.7, 0.002], ["S", 0.0117, 0.7023, 0.1298], ["Mo", 0.1808, 0.2012, 0.0653], ["S", 0.847, 0.8669, 0.0006], ["S", 0.8495, 0.8709, 0.1276], ["Mo", 0.3468, 0.5348, 0.0663], ["S", 0.0147, 0.2031, 0.0013], ["S", 0.0129, 0.2, 0.129], ["Mo", 0.5139, 0.8682, 0.0657], ["S", 0.1799, 0.5377, 0.0037], ["S", 0.1797, 0.5348, 0.1307], ["Mo", 0.5138, 0.3671, 0.0663], ["S", 0.1823, 0.0354, 0.0012], ["S", 0.1803, 0.0345, 0.1291], ["Mo", 0.6803, 0.7009, 0.0652], ["S", 0.3485, 0.3687, 0.0023], ["S", 0.3463, 0.3671, 0.1299], ["Mo", 0.8467, 0.0347, 0.0642], ["S", 0.5124, 0.7005, 0.0018], ["S", 0.5143, 0.7023, 0.1298], ["Mo", 0.6797, 0.2005, 0.0658], ["S", 0.3467, 0.8674, 0.0022], ["S", 0.3489, 0.8699, 0.1303], ["Mo", 0.8458, 0.5336, 0.0659], ["S", 0.5141, 0.2016, 0.0019], ["S", 0.5139, 0.2007, 0.1301], ["Mo", 0.0144, 0.8682, 0.0646], ["S", 0.679, 0.533, 0.002], ["S", 0.68, 0.5347, 0.1299], ["Mo", 0.013, 0.3682, 0.0661], ["S", 0.6787, 0.0345, 0.0011], ["S", 0.6814, 0.0344, 0.1291], ["Ti", 0.7655, 0.4611, 0.4621], ["Zr", 0.0777, 0.8238, 0.5178], ["O", 0.2422, 0.4909, 0.5835], ["O", 0.0086, 0.834, 0.7179], ["O", 0.8733, 0.977, 0.7551], ["Ti", 0.3645, 0.8018, 0.7491], ["O", 0.8238, 0.335, 0.4218], ["O", 0.1396, 0.8267, 0.3619], ["Ti", 0.0204, 0.138, 0.4937], ["Ti", 0.2047, 0.2446, 0.3916], ["Zr", 0.9383, 0.5279, 0.5793], ["O", 0.1936, 0.0723, 0.3638], ["Ti", 0.7311, 0.3128, 0.3442], ["Ti", 0.05, 0.4245, 0.4217], ["O", 0.4425, 0.1027, 0.4066], ["O", 0.7421, 0.1536, 0.3336], ["O", 0.9647, 0.7388, 0.59], ["O", 0.091, 0.698, 0.2593], ["O", 0.8797, 0.3496, 0.7122], ["Ti", 0.7712, 0.1902, 0.4837], ["O", 0.1384, 0.6541, 0.5475], ["O", 0.0442, 0.1495, 0.8453], ["Ti", 0.3065, 0.6427, 0.5318], ["Ti", 0.0154, 0.7654, 0.7934], ["O", 0.9339, 0.3424, 0.8689], ["O", 0.4988, 0.2119, 0.7323], ["O", 0.0467, 0.5728, 0.3802], ["O", 0.1113, 0.344, 0.3751], ["O", 0.8175, 0.5201, 0.894], ["O", 0.4151, 0.5547, 0.5025], ["Ti", 0.814, 0.2053, 0.665], ["O", 0.4742, 0.8255, 0.4891], ["O", 0.3244, 0.3239, 0.321], ["O", 0.6565, 0.0799, 0.7045], ["Ti", 0.1109, 0.3288, 0.6216], ["O", 0.4433, 0.2094, 0.6343], ["Zr", 0.1322, 0.8296, 0.6565], ["O", 0.8585, 0.4564, 0.3027], ["O", 0.2713, 0.3615, 0.813], ["O", 0.2541, 0.2771, 0.6403], ["O", 0.0989, 0.0074, 0.6444], ["O", 0.3505, 0.9318, 0.6786], ["Ti", 0.4994, 0.1461, 0.8024], ["O", 0.4113, 0.3663, 0.4116], ["O", 0.3757, 0.2545, 0.5417], ["O", 0.2532, 0.8619, 0.4689], ["O", 0.6168, 0.8487, 0.3174], ["O", 0.4448, 0.9626, 0.792], ["Ti", 0.4695, 0.9893, 0.4576], ["O", 0.0832, 0.015, 0.5221], ["Ti", 0.4073, 0.396, 0.488], ["O", 0.4125, 0.7441, 0.5891], ["O", 0.0887, 0.2067, 0.5662], ["O", 0.8106, 0.0467, 0.5101], ["Ti", 0.0352, 0.5186, 0.7261], ["O", 0.2304, 0.9507, 0.5787], ["Ti", 0.3928, 0.6135, 0.6404], ["O", 0.6577, 0.0485, 0.4313], ["O", 0.6012, 0.4268, 0.4959], ["O", 0.7026, 0.8415, 0.4217], ["O", 0.1732, 0.7294, 0.7406], ["Ti", 0.5254, 0.409, 0.3476], ["Ti", 0.2973, 0.4948, 0.7595], ["O", 0.7146, 0.753, 0.5341], ["O", 0.748, 0.7636, 0.2337], ["O", 0.6914, 0.4509, 0.3912], ["O", 0.3712, 0.1668, 0.8419], ["O", 0.6699, 0.2674, 0.8294], ["O", 0.0174, 0.0871, 0.4201], ["Ti", 0.2099, 0.1142, 0.5839], ["O", 0.3779, 0.8545, 0.3808], ["O", 0.9829, 0.8366, 0.4437], ["O", 0.2033, 0.4301, 0.9057], ["Ti", 0.0908, 0.3378, 0.8477], ["O", 0.9468, 0.1456, 0.6639], ["O", 0.564, 0.1245, 0.51], ["O", 0.954, 0.3534, 0.6083], ["O", 0.029, 0.6038, 0.6577], ["O", 0.9152, 0.606, 0.4935], ["O", 0.6614, 0.1953, 0.6181], ["O", 0.7984, 0.826, 0.6477], ["O", 0.4399, 0.7377, 0.6959], ["O", 0.5663, 0.2863, 0.3119], ["O", 0.7827, 0.3501, 0.5242], ["O", 0.8696, 0.9522, 0.338], ["Ti", 0.7253, 0.9851, 0.362], ["O", 0.4235, 0.4553, 0.7195], ["Ti", 0.9033, 0.9431, 0.8242], ["Ti", 0.2153, 0.7356, 0.4119], ["O", 0.729, 0.4948, 0.597], ["O", 0.1043, 0.4395, 0.7819], ["Ti", 0.7245, 0.676, 0.5987], ["O", 0.2075, 0.5803, 0.4521], ["O", 0.9274, 0.5518, 0.7811], ["O", 0.595, 0.5803, 0.3198], ["O", 0.2037, 0.4827, 0.6875], ["O", 0.5438, 0.5924, 0.6207], ["O", 0.1005, 0.7387, 0.8549], ["O", 0.0954, 0.963, 0.8174], ["O", 0.3636, 0.0171, 0.2815], ["Ti", 0.6608, 0.8546, 0.4889], ["Ti", 0.3203, 0.9965, 0.3534], ["Ti", 0.5145, 0.1002, 0.6749], ["O", 0.3617, 0.6626, 0.7931], ["O", 0.7763, 0.9372, 0.8739], ["Ti", 0.3733, 0.2831, 0.694], ["Ti", 0.9356, 0.9625, 0.6865], ["O", 0.888, 0.7388, 0.3329], ["O", 0.2092, 0.282, 0.4684], ["Ti", 0.2146, 0.159, 0.8129], ["Ti", 0.0054, 0.9148, 0.3803], ["Ti", 0.9824, 0.6402, 0.3197], ["O", 0.8574, 0.7555, 0.8181], ["Zr", 0.5804, 0.2933, 0.5663], ["O", 0.9766, 0.2918, 0.481], ["O", 0.2326, 0.1625, 0.7395], ["Ti", 0.8388, 0.4213, 0.8401], ["Ti", 0.7288, 0.763, 0.3064], ["H", 0.6745, 0.7018, 0.2089], ["H", 0.29, 0.2792, 0.2859], ["H", 0.1714, 0.7907, 0.2548], ["H", 0.449, 0.0995, 0.2694], ["H", 0.7763, 0.0195, 0.8873], ["H", 0.8971, 0.6137, 0.8992], ["H", 0.3021, 0.4674, 0.8997], ["H", 0.167, 0.819, 0.8757]]}, "structure_after_r2scan": {"lattice_angstrom": [[11.0, 0.0, 0.0], [-5.5, 9.526, 0.0], [0.0, 0.0, 24.296]], "sites_fractional": [["Mo", 0.1993, 0.7576, 0.0655], ["S", 0.8676, 0.4236, 0.0013], ["S", 0.8662, 0.4238, 0.1296], ["Mo", 0.3663, 0.0908, 0.0647], ["S", 0.0328, 0.7567, 0.0006], ["S", 0.0322, 0.7582, 0.1292], ["Mo", 0.1993, 0.2573, 0.0645], ["S", 0.8664, 0.924, 0.9999], ["S", 0.8673, 0.9259, 0.1283], ["Mo", 0.3664, 0.5912, 0.065], ["S", 0.0326, 0.2578, 0.0005], ["S", 0.0329, 0.2566, 0.1291], ["Mo", 0.5327, 0.9238, 0.0647], ["S", 0.1995, 0.5922, 0.0014], ["S", 0.2002, 0.5912, 0.1298], ["Mo", 0.5321, 0.4232, 0.0648], ["S", 0.1999, 0.091, 0.0001], ["S", 0.1993, 0.0906, 0.1288], ["Mo", 0.6997, 0.7581, 0.0647], ["S", 0.3666, 0.4244, 0.0007], ["S", 0.3655, 0.4235, 0.129], ["Mo", 0.8664, 0.0911, 0.0644], ["S", 0.5327, 0.7573, 0.0004], ["S", 0.5334, 0.7579, 0.1292], ["Mo", 0.6997, 0.2575, 0.0649], ["S", 0.3655, 0.9233, 0.0006], ["S", 0.3667, 0.9247, 0.1293], ["Mo", 0.8665, 0.5903, 0.065], ["S", 0.5332, 0.2574, 0.0003], ["S", 0.5326, 0.2568, 0.1291], ["Mo", 0.0328, 0.9243, 0.0644], ["S", 0.6993, 0.5907, 0.0008], ["S", 0.6987, 0.5896, 0.1283], ["Mo", 0.0335, 0.4243, 0.0654], ["S", 0.6992, 0.0908, 0.0002], ["S", 0.6998, 0.0906, 0.1289], ["Ti", 0.7625, 0.4413, 0.4625], ["Zr", 0.0744, 0.8035, 0.5189], ["O", 0.2373, 0.4667, 0.5806], ["O", 0.9982, 0.8189, 0.7197], ["O", 0.8686, 0.9716, 0.7539], ["Ti", 0.351, 0.7834, 0.7511], ["O", 0.8217, 0.317, 0.422], ["O", 0.1396, 0.8087, 0.3629], ["Ti", 0.0198, 0.1184, 0.4948], ["Ti", 0.2039, 0.2276, 0.3914], ["Zr", 0.933, 0.5078, 0.5806], ["O", 0.1925, 0.0547, 0.3642], ["Ti", 0.7275, 0.2931, 0.3446], ["Ti", 0.0475, 0.4058, 0.4221], ["O", 0.4364, 0.0829, 0.4086], ["O", 0.7371, 0.1328, 0.335], ["O", 0.9575, 0.72, 0.5908], ["O", 0.0892, 0.6817, 0.2599], ["O", 0.8634, 0.3308, 0.7143], ["Ti", 0.7697, 0.1719, 0.4838], ["O", 0.1346, 0.6362, 0.5498], ["O", 0.0369, 0.152, 0.8448], ["Ti", 0.3011, 0.6203, 0.5332], ["Ti", 0.9952, 0.7635, 0.7976], ["O", 0.9265, 0.3419, 0.8633], ["O", 0.4897, 0.1908, 0.7328], ["O", 0.0464, 0.5552, 0.3805], ["O", 0.1092, 0.3261, 0.3754], ["O", 0.8066, 0.5163, 0.8942], ["O", 0.4163, 0.5384, 0.5012], ["Ti", 0.806, 0.1882, 0.6671], ["O", 0.4732, 0.8088, 0.4912], ["O", 0.3227, 0.3101, 0.3209], ["O", 0.6486, 0.056, 0.7051], ["Ti", 0.0993, 0.3031, 0.6249], ["O", 0.4362, 0.1862, 0.6343], ["Zr", 0.1253, 0.8124, 0.6576], ["O", 0.8555, 0.4383, 0.3042], ["O", 0.2613, 0.3567, 0.8082], ["O", 0.2516, 0.2556, 0.6388], ["O", 0.0917, 0.9877, 0.6448], ["O", 0.3458, 0.9077, 0.679], ["Ti", 0.4831, 0.129, 0.8044], ["O", 0.4094, 0.3488, 0.411], ["O", 0.372, 0.2344, 0.5415], ["O", 0.2499, 0.8411, 0.4697], ["O", 0.6136, 0.827, 0.318], ["O", 0.4291, 0.9461, 0.7938], ["Ti", 0.4664, 0.9698, 0.459], ["O", 0.0845, 0.9968, 0.5217], ["Ti", 0.4048, 0.3774, 0.4877], ["O", 0.4117, 0.7175, 0.5908], ["O", 0.0852, 0.1861, 0.5662], ["O", 0.8088, 0.0282, 0.5109], ["Ti", 0.0086, 0.5088, 0.7306], ["O", 0.2243, 0.9286, 0.581], ["Ti", 0.3832, 0.5763, 0.638], ["O", 0.6539, 0.0313, 0.4324], ["O", 0.598, 0.4067, 0.4965], ["O", 0.6993, 0.8243, 0.4233], ["O", 0.1622, 0.7146, 0.7422], ["Ti", 0.5238, 0.3913, 0.3467], ["Ti", 0.2974, 0.495, 0.7534], ["O", 0.7145, 0.7349, 0.535], ["O", 0.7702, 0.767, 0.234], ["O", 0.686, 0.429, 0.3917], ["O", 0.3565, 0.1569, 0.8412], ["O", 0.6517, 0.2521, 0.8324], ["O", 0.0166, 0.0697, 0.42], ["Ti", 0.2079, 0.0971, 0.5841], ["O", 0.3794, 0.8372, 0.3824], ["O", 0.9828, 0.8188, 0.4445], ["O", 0.1988, 0.4476, 0.9005], ["Ti", 0.0883, 0.3433, 0.8441], ["O", 0.9438, 0.132, 0.6634], ["O", 0.5594, 0.1049, 0.5117], ["O", 0.9491, 0.3365, 0.61], ["O", 0.0175, 0.5868, 0.6597], ["O", 0.9117, 0.5866, 0.494], ["O", 0.6571, 0.1775, 0.6201], ["O", 0.791, 0.8061, 0.6485], ["O", 0.4036, 0.682, 0.7001], ["O", 0.5613, 0.2644, 0.3128], ["O", 0.7798, 0.3302, 0.5245], ["O", 0.8663, 0.933, 0.3393], ["Ti", 0.7203, 0.9628, 0.3628], ["O", 0.4198, 0.4364, 0.7182], ["Ti", 0.8902, 0.9465, 0.8249], ["Ti", 0.2152, 0.7172, 0.4122], ["O", 0.7264, 0.4741, 0.5973], ["O", 0.1019, 0.4424, 0.7764], ["Ti", 0.7241, 0.6566, 0.5991], ["O", 0.2028, 0.5605, 0.4539], ["O", 0.9017, 0.5421, 0.781], ["O", 0.6012, 0.5606, 0.3153], ["O", 0.1964, 0.4421, 0.6822], ["O", 0.5406, 0.5651, 0.6193], ["O", 0.0751, 0.7235, 0.8575], ["O", 0.0788, 0.9576, 0.8187], ["O", 0.3579, 0.9926, 0.2816], ["Ti", 0.6583, 0.8364, 0.4908], ["Ti", 0.3178, 0.9781, 0.354], ["Ti", 0.5072, 0.0788, 0.6759], ["O", 0.3492, 0.6514, 0.7972], ["O", 0.757, 0.9508, 0.8668], ["Ti", 0.367, 0.2634, 0.6945], ["Ti", 0.9297, 0.9434, 0.687], ["O", 0.8875, 0.7206, 0.3348], ["O", 0.2073, 0.2639, 0.4684], ["Ti", 0.2034, 0.1562, 0.8122], ["Ti", 0.0042, 0.8977, 0.3814], ["Ti", 0.9812, 0.6226, 0.3202], ["O", 0.8388, 0.7551, 0.8209], ["Zr", 0.5751, 0.2721, 0.5664], ["O", 0.9726, 0.2713, 0.4805], ["O", 0.2203, 0.1458, 0.7392], ["Ti", 0.8184, 0.4107, 0.8409], ["Ti", 0.7317, 0.7473, 0.3052], ["H", 0.7341, 0.6921, 0.2067], ["H", 0.2861, 0.2747, 0.2848], ["H", 0.1698, 0.7733, 0.2528], ["H", 0.4419, 0.0739, 0.268], ["H", 0.7514, 0.0129, 0.8931], ["H", 0.8959, 0.6027, 0.9002], ["H", 0.2983, 0.5069, 0.8938], ["H", 0.1586, 0.7935, 0.8758]]}, "definitions": "The barrier for holes is the channel's valence edge less the insulator's, and that for electrons is the insulator's conduction edge less the channel's. By our own rule, the glass's valence edge passes over one filled level for every 20 anions, which in oxides usually puts it 0.2 to 0.7 eV under the highest, and with nitrogen can put it further. Its conduction edge passes over up to as many empty levels that are spread over fewer than ten atoms.", "run_times": ["r²SCAN and HSE06 on the channel in our DFT code, 2 runs (3 to 12 atoms): 8 to 30 s each on 16 vCPUs (AMD EPYC, Intel Xeon).", "melt, quench and vibrations of the glass with PET-MAD, 6 runs (102 atoms): 1,871 to 3,181 s each on 4 vCPUs (AMD EPYC).", "r²SCAN relaxation of the glass in our DFT code, 6 runs (102 atoms): 281 to 571 s each on 16 vCPUs (AMD EPYC, Intel Xeon).", "levels of the glass in our DFT code, once with HSE06 and twice with dielectric-dependent PBE0, 6 runs (102 atoms): 290 to 470 s each on 16 vCPUs (AMD EPYC, Intel Xeon).", "melt and quench of the film with PET-MAD, 16 runs (126 atoms): 878 to 4,429 s each on 4 vCPUs (AMD EPYC, Intel Xeon).", "relaxation of the sheet on the film with PET-MAD and D3, 16 runs (162 atoms): 410 to 1,611 s each on 4 vCPUs (AMD EPYC, Intel Xeon).", "r²SCAN+rVV10 relaxation of the stack in our DFT code, 15 runs (162 atoms): 62 to 128 s each on 16 vCPUs (AMD EPYC, Intel Xeon).", "r²SCAN+rVV10 relaxation of the stack in our DFT code, with no result as it stopped with an error, 2 runs: 146 to 153 s each on 16 vCPUs (AMD EPYC)."]}